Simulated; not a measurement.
{"formula": "Rh3VS4", "space_group": "P-43m", "property": "phonon spectrum", "method": {"name": "harmonic phonons by finite displacements in r²SCAN", "program": "The DFT code for the forces and phonopy 4.13 for the interpolation, with our own scripts for the force constants and sums", "known_error": "In our tests on crystals that r²SCAN makes metals without moments, the entropy at 298 K was typically 2% from the measured one and at worst 13% too low (13 crystals), the highest optical frequency at Γ, without any longitudinal shift, typically 4% and at worst 14% (14), and the zone's boundary wasn't tested."}, "notes": ["The force constants are from frozen waves at 4 distinct wavevectors, on a superlattice that is at least 10 Å across. The softest waves were calculated again with more k-points.", "The electrons are smeared by 0.15 eV, which weakens any anomaly that comes from the Fermi surface.", "The sums over the modes are given whether or not the crystal survives to each temperature, and leave out anharmonicity, thermal expansion and the electrons' part.", "The k-points can move a metal's low modes far: in our tests a denser mesh raised one by half in one metal, and made a large imaginary one real in another.", "An instability that the Fermi surface causes between the calculated wavevectors could be missed, as could a weak one to a uniform strain.", "The Debye temperature is that of a Debye spectrum with the same mean frequency, and can lie far from the usual one, which rests on the sound waves.", "The dispersion's lines are in the reciprocal axes of the conventional cell, and run from Γ up to the wave that doubles the primitive cell. A point with * is interpolated, which is least sure for the lowest branches, and can make a real mode imaginary."], "caution": "Some of these results are doubtful; see the notes after them.", "values": {"has_imaginary_modes": false, "highest_frequency_cm-1": 451, "optical_frequencies_at_gamma_cm-1": [61, 61, 61, 161, 161, 161, 230, 230, 230, 292, 292, 292, 315, 315, 315, 345, 345, 358, 435, 435, 435], "frequencies_at_zone_boundary_cm-1": {"X": [31, 31, 47, 47, 68, 103, 156, 156, 162, 230, 230, 233, 299, 299, 301, 313, 313, 323, 334, 336, 373, 436, 436, 444], "R": [33, 33, 33, 98, 98, 98, 126, 126, 215, 215, 215, 217, 302, 302, 302, 306, 306, 334, 334, 334, 380, 451, 451, 451], "M": [37, 43, 53, 53, 100, 100, 123, 149, 190, 223, 223, 227, 301, 302, 302, 308, 309, 322, 336, 336, 379, 438, 447, 447]}, "dispersion_cm-1": {"(ζ, 0, 0)": {"ζ = 0": [0, 0, 0, 61, 61, 61, 161, 161, 161, 231, 231, 231, 292, 292, 292, 315, 315, 315, 345, 345, 358, 435, 435, 435], "ζ = 1/8*": [10, 10, 36, 60, 60, 62, 160, 160, 162, 230, 230, 231, 293, 293, 293, 315, 315, 316, 344, 344, 360, 435, 435, 436], "ζ = 1/4*": [19, 19, 56, 56, 65, 69, 158, 158, 164, 230, 230, 232, 295, 295, 296, 314, 314, 318, 340, 342, 366, 436, 436, 439], "ζ = 3/8*": [27, 27, 51, 51, 67, 93, 156, 156, 163, 230, 230, 233, 298, 298, 299, 314, 314, 321, 336, 338, 371, 436, 436, 443], "ζ = 1/2": [31, 31, 47, 47, 68, 103, 156, 156, 162, 230, 230, 233, 299, 299, 301, 313, 313, 323, 334, 336, 373, 436, 436, 444]}, "(ζ, ζ, 0)": {"ζ = 0": [0, 0, 0, 61, 61, 61, 161, 161, 161, 231, 231, 231, 292, 292, 292, 315, 315, 315, 345, 345, 358, 435, 435, 435], "ζ = 1/8*": [13, 31, 42, 59, 61, 61, 159, 159, 163, 229, 230, 233, 294, 294, 294, 315, 315, 316, 343, 343, 362, 435, 436, 437], "ζ = 1/4*": [26, 45, 59, 60, 66, 76, 151, 155, 170, 225, 229, 234, 297, 298, 299, 313, 313, 320, 337, 339, 371, 436, 440, 441], "ζ = 3/8*": [37, 39, 55, 56, 87, 95, 135, 151, 182, 223, 228, 229, 300, 301, 301, 310, 310, 322, 335, 337, 377, 438, 444, 445], "ζ = 1/2": [37, 43, 53, 53, 100, 100, 123, 149, 190, 223, 223, 227, 301, 302, 302, 308, 309, 322, 336, 336, 379, 438, 447, 447]}, "(ζ, ζ, ζ)": {"ζ = 0": [0, 0, 0, 61, 61, 61, 161, 161, 161, 231, 231, 231, 292, 292, 292, 315, 315, 315, 345, 345, 358, 435, 435, 435], "ζ = 1/8*": [32, 32, 46, 59, 60, 60, 158, 158, 164, 228, 228, 234, 294, 295, 295, 314, 314, 317, 342, 342, 364, 436, 437, 437], "ζ = 1/4*": [47, 47, 51, 68, 68, 81, 149, 149, 175, 223, 223, 238, 298, 300, 300, 311, 311, 322, 337, 337, 374, 441, 442, 442], "ζ = 3/8*": [40, 40, 40, 88, 88, 96, 135, 135, 194, 217, 217, 232, 301, 302, 302, 307, 307, 330, 334, 334, 380, 448, 448, 448], "ζ = 1/2": [33, 33, 33, 98, 98, 98, 126, 126, 215, 215, 215, 217, 302, 302, 302, 306, 306, 334, 334, 334, 380, 451, 451, 451]}}, "density_of_states": {"bin_width_cm-1": 25, "percent_of_modes": [1, 9, 9, 5, 1, 4, 6, 2, 4, 8, 0, 7, 18, 9, 2, 2, 0, 12, 0]}, "mean_frequency_cm-1": 238, "mean_frequency_by_element_cm-1": {"Rh": 137, "V": 320, "S": 294}, "debye_temperature_of_the_mean_frequency_K": 457, "widest_gap_cm-1": 55, "branch_groups": [{"branches": 6, "range_cm-1": [0, 103], "kinetic_energy_percent": {"Rh": 75, "S": 22}}, {"branches": 6, "range_cm-1": [123, 238], "kinetic_energy_percent": {"Rh": 52, "S": 28, "V": 21}}, {"branches": 8, "range_cm-1": [292, 345], "kinetic_energy_percent": {"S": 83, "Rh": 17}}, {"branches": 1, "range_cm-1": [358, 380], "kinetic_energy_percent": {"S": 100}}, {"branches": 3, "range_cm-1": [435, 451], "kinetic_energy_percent": {"V": 50, "S": 48}}], "zero_point_energy_meV_per_atom": 44.3, "vibrational_free_energy_meV_per_atom": {"50 K": 43, "100 K": 40, "200 K": 23, "298 K": -2, "600 K": -121, "1000 K": -336}, "vibrational_entropy_J_per_K_mol_atoms": {"50 K": 4.4, "100 K": 10.2, "200 K": 20.8, "298 K": 29.0, "600 K": 45.2, "1000 K": 57.7}, "isochoric_heat_capacity_J_per_K_mol_atoms": {"50 K": 5.9, "100 K": 11.5, "200 K": 19.0, "298 K": 21.8, "600 K": 24.1, "1000 K": 24.6}, "isochoric_specific_heat_at_298_K_J_per_g_K": 0.358, "mean_on_site_force_constant_N_per_m": {"Rh": 168, "V": 359, "S": 183}, "rms_displacement_along_one_axis_at_298_K_Å": {"Rh": 0.127, "V": 0.089, "S": 0.119}, "rms_displacement_along_one_axis_at_0_K_Å": {"Rh": 0.045, "V": 0.039, "S": 0.052}}, "structure": {"cell": {"a": 5.461}, "sites": [["Rh", "3c", 0, 0.5, 0.5], ["V", "1b", 0.5, 0.5, 0.5], ["S", "4e", 0.2661, 0.2661, 0.2661]], "relaxed_in": "r²SCAN", "starting_structure": "a calculated one from the Alexandria database"}, "ground_state": {"method": "r²SCAN", "program": "dft", "energy_above_hull_meV_per_atom": 148, "magnetic_order": "none"}, "notes_on_the_results": {"notes": ["The zone's boundary is listed only where a wave doubles the cell. The softest mode there has 65% of its kinetic energy on Rh and 25% on S, and moves the atoms mostly across the wavevector. Rh moves furthest.", "It's calculated as a metal, without LO–TO splitting, so if the real crystal has a gap, the top of each band of modes may be too low."]}, "run_times": {"this_property": ["r²SCAN single point, 2 runs (8 atoms): 18 s (864 k-points) and 28 s (2,000 k-points) on 4 vCPUs (AMD EPYC).", "r²SCAN single point, 19 runs: from 23 s (8 atoms, 864 k-points) to 3.6 min (16 atoms, 1,000 k-points) on 16 vCPUs, summing to 26 min.", "phonopy, phonon spectrum and thermal properties from given force constants (8 atoms): 2 s on 4 vCPUs (AMD EPYC).", "phonopy, phonon density of states from given force constants (8 atoms): 2 s on 4 vCPUs (AMD EPYC).", "phonopy, phonon dispersion from given force constants (8 atoms): 2 s on 4 vCPUs (AMD EPYC).", "Together these used 7.1 vCPU-hours."]}}